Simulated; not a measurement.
{"formula": "Y2NiN2", "space_group": "I4/mmm", "property": "orbital make-up of the electronic states", "method": {"name": "r²SCAN, with Löwdin's projections of the states", "program": "our DFT code", "known_error": "In our tests on 61 crystals, our DFT code and VASP agreed within 0.05 eV on a centre and 1 point on a share nine times in ten, but another choice of orbitals often changes a share by 10 to 60% of itself, and typically moves a centre by 0.1 eV, or by 0.3 for an early metal's d and 0.7 for a metal's p."}, "notes": ["Our DFT code projects the states on free atoms' orbitals, made orthogonal by Löwdin's method, and our own script averages over energy, so counts and shares are approximate.", "A shell's centre is the mean energy of the middle 80% of its filled states, over all its element's atoms, and its marks are the means around their 10% and 90% points. Its count includes its share of the bonds, so a formally empty shell has one too.", "What a shell has below the lowest energy that is counted, as in the 2s bands of N, O and F, is left out, so its count can be short.", "Energies are from the Fermi level, and states are counted down to −12 eV. A shell may have gaps between its marks, so its centre is a mean and needn't be a level. Weight in a distant band can pull a mark far out, and the centre too.", "Densities of states are of both spins, and are converged to about 5%, except beside narrow peaks and in dips. Those at the Fermi level are averaged over about 0.1 eV, so beside a steep edge they take in its tail.", "The rest of the states lies in shells that aren't named, such as most elements' outer s, or in no orbital, as between the atoms. Most metals' empty p shells aren't projected on, so their neighbours' counts and shares take in part of that weight.", "The d shell of Y is wide enough to take in part of the neighbours' states, so its weight in the filled states and at the Fermi level can be too high."], "caution": "The crystal's structure or ground state is in some doubt; see the notes after the results.", "structure": {"cell": {"a": 3.448, "c": 12.002}, "sites": [["Y", "4e", 0, 0, 0.3491], ["Ni", "2a", 0, 0, 0], ["N", "4e", 0, 0, 0.1569]], "relaxed_in": "r²SCAN", "starting_structure": "a calculated one from the Alexandria database"}, "values": {"filled_shells": {"Y 4d": {"electrons_per_atom": 1.6, "centre_eV": -2.94, "lower_mark_eV": -4.9, "upper_mark_eV": -0.9}, "Ni 3d": {"electrons_per_atom": 8.7, "centre_eV": -1.58, "lower_mark_eV": -3.7, "upper_mark_eV": -0.6}, "N 2p": {"electrons_per_atom": 4.2, "centre_eV": -3.41, "lower_mark_eV": -4.8, "upper_mark_eV": -1.4}}, "states_at_the_fermi_level_per_eV_per_atom": 0.13, "mean_states_per_eV_per_atom_in_ranges_from_the_fermi_level": {"−1.5 to 0 eV": 0.89, "−0.3 to 0 eV": 0.22, "0 to 0.3 eV": 0.19, "0 to 1.5 eV": 0.24}, "shares_at_the_fermi_level_percent": {"Ni 3d": 42, "N 2p": 34, "Y 4d": 19, "the rest": 5}, "states_at_the_fermi_level_per_eV_per_atom_of_its_element": {"Y 4d": 0.059, "Ni 3d": 0.27, "N 2p": 0.11}}, "ground_state": {"method": "r²SCAN", "program": "our DFT code", "energy_above_hull_meV_per_atom": 92, "magnetic_order": "none"}, "notes_on_the_results": {"notes": ["Within 1.5 eV of the Fermi level the density of states, per eV and atom and averaged over about 0.1 eV, is highest (1.50) at −0.65 eV. It stays above half of that from −1.73 to −0.48 eV, which reaches beyond those 1.5 eV. Within 1.5 eV of the Fermi level it is lowest (0.12) at +0.05 eV.", "The remaining notes are on the crystal's structure and ground state.", "The ground state's bands, in r²SCAN, touch or overlap only slightly, and that functional can close a real gap."]}, "run_times": {"this_property": ["Our DFT code, r²SCAN single point with density of states (5 atoms, 11×11×11 k-mesh, 20×20×20 k-mesh for the density of states): 11 s on 16 vCPUs (Intel Xeon)."]}}